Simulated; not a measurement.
{"formula": "NaOsO3", "space_group": "Pnma", "property": "relaxed structure and ground state", "method": {"name": "SCAN", "program": "VASP 6.6.1", "in_general": "The crystal is relaxed with density functional theory in VASP, a plane-wave PAW code, using SCAN, a meta-GGA functional, with spin. DFT starts from a learned potential's guess (PET-MAD or PET-OMat) where that lies near the starting structure, and from the starting structure too where the guess goes far. A few collinear magnetic orders are tried wherever a moment survives, and the relaxation keeps the starting symmetry unless such an order lowers it. All this is at 0 K, for perfectly ordered crystals, without zero-point energy, spin–orbit coupling, a Hubbard U or long-range dispersion forces. VASP gives the energies, forces and stresses, and our own optimiser moves the atoms and the cell, with the stress corrected for the finite cutoff."}, "values": {"volume_Å3_per_atom": 10.66, "density_g_per_cm3": 8.14, "formation_energy_eV_per_atom": -1.432, "band_gap_eV": 0.66, "least_direct_gap_eV": 0.72, "magnetic_order": "antiferromagnetic", "net_spin_moment_μB_per_formula_unit": 0.0, "largest_atomic_spin_moment_μB": 1.03}, "structure": {"cell": {"a": 5.354, "b": 7.53, "c": 5.289}, "sites": [["Na", "4c", 0.0413, 0.25, 0.4901], ["Os", "4a", 0, 0, 0], ["O", "4c", 0.4862, 0.25, 0.5835], ["O", "8d", 0.2074, 0.5424, 0.7057]], "relaxed_in": "SCAN", "starting_structure": "a calculated one from the Materials Project", "before_relaxation": {"space_group": "Pnma", "cell": {"a": 5.4, "b": 7.564, "c": 5.301}, "sites": [["Na", "4c", 0.0426, 0.25, 0.4888], ["Os", "4a", 0, 0, 0], ["O", "4c", 0.4769, 0.25, 0.5874], ["O", "8d", 0.2069, 0.5451, 0.7044]]}}, "notes_on_the_results": {"notes": ["Relaxed NaOsO₃: space group Pnma, 20 atoms in the primitive cell, 10.66 Å³ per atom, 8.14 g/cm³", "Neighbours: Na has 8 O at 2.27 to 2.63 Å [2 more O at 3.01 to 3.05 Å]. Os has 6 O (4 at 1.93 and 2 at 1.94 Å) [OsO₆ octahedron]. O1 has 2 Os at 1.93 Å (153° apart) and 2 Na at 2.27 and 2.43 Å. O2 has 2 Os at 1.93 and 1.94 Å (153° apart) and 3 Na (1 at 2.30, 1 at 2.55 and 1 at 2.63 Å). The shortest Na–Os distance is 3.09 Å, Na–Na 3.69 Å and Os–Os 3.76 Å.", "Formation energy: −1.432 eV per atom, from bcc Na (space group Im-3m), hcp Os (space group P6_3/mmc) and O₂ molecules.", "Magnetism: antiferromagnetic, with no net moment. Spins are opposed in all of the Os–Os pairs at 3.76 Å and in none at 5.29 Å. The spins form alternating (110) layers, 2.2 Å apart. The pairs that O bridges at over 140° are Os–O–Os at 3.76 Å (153°), all opposed. The moments within atomic spheres, whose radii are about 0.4 of each atom's shortest bond and so grow with it, are Os ±1.03 μB.", "This is the lowest state found from 18 collinear starts. On the structure relaxed from parallel spins, rougher runs with fewer k-points give the states these energies in meV per Os, by the share of Os–Os pairs that are opposed: this order (all at 3.76 Å, none at 5.28 Å and none at 5.32 Å), −177; 5/6 at 3.76 Å, none at 5.28 Å and half at 5.32 Å, −124; 2/3 at 3.76 Å, none at 5.28 Å and half at 5.32 Å, −74; 2/3 at 3.76 Å, all at 5.28 Å and half at 5.32 Å, −72; parallel (0.6 μB on Os), 0. With each relaxed and with the full k-points, this state lies 179 meV per Os below parallel spins. The list leaves out further states, from −64 up. In the list, the state at 0 is a metal.", "Band gap (SCAN): 0.66 eV, indirect, from a point near k = (0.02, 0.13, 0.21) to a point near k = (0.26, 0.02, 0.27). The least direct gap is 0.72 eV, at a point near k = (0.26, 0.03, 0.26). Here k is in the reciprocal axes of the conventional cell."]}, "run_times": {"this_calculation": ["VASP, SCAN single point, 5 runs (20 atoms, light settings): from 3.5 min (72 k-points) to 9.8 min (64 k-points, spin-polarised) on 4 vCPUs (Intel Xeon), summing to 35 min.", "VASP, SCAN single point, 18 runs (spin-polarised): from 5.4 min (20 atoms, 72 k-points, light settings) to 81 min (40 atoms, 32 k-points, light settings) on 16 vCPUs (AMD EPYC), summing to 4.7 h.", "The learned potential PET-OMat, finite-difference Hessian to precondition DFT's relaxation, 7 runs: from 10 s (20 atoms) to 17 s (40 atoms) on 4 vCPUs (AMD EPYC), summing to 1.8 min.", "VASP, SCAN relaxation, 4 runs (spin-polarised): from 22 min (20 atoms, 54 k-points, 7 steps) to 1.7 h (40 atoms, 32 k-points, 8 steps) on 16 vCPUs (AMD EPYC), summing to 4.2 h.", "VASP, SCAN relaxation, 3 runs (40 atoms, spin-polarised): from 50 min (45 k-points, 8 steps) to 60 min (36 k-points, 7 steps) on 32 vCPUs (AMD EPYC), summing to 2.7 h.", "VASP, SCAN single point with band energies (20 atoms, 96 k-points, bands at 376 k-points, spin-polarised): 65 min on 16 vCPUs (AMD EPYC).", "Together these used 248 vCPU-hours."]}}